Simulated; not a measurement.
{"formula": "Fe2AsS3", "space_group": "Pm", "property": "magnetic ground state among collinear orders", "method": {"name": "r²SCAN", "program": "dft", "known_error": "On metals of V to Ni other than oxides and halides in our tests, it told rightly whether a magnet has a net moment or is an antiferromagnet in 82 of 96, made strong magnets' net moments 14% too large on average, and gave moments to 13 of 22 that have no magnetic order. Its competing phases and elements may have used any of our builds. Put on one zero, their energies agreed within 0.13 meV per atom in nine of ten, but about one magnetic run in fifty ended in another state."}, "notes": ["The moments are spins alone, and a site's is that within a sphere whose radius is about 0.4 of its atom's shortest bond.", "A label such as Fe2 counts that element's sites, in the structure's order.", "Plain r²SCAN's moments in the antiferromagnetic metals that we tested were about right where the measured ones are large, but 1 to 2 μB too high where those are about 2 μB or less. Plain r²SCAN also gives moments, small or large, to many metals that have no magnetic order.", "Without a U, r²SCAN can turn an insulating sulfide or selenide with moments into a metal, as r²SCAN did GaV₄S₈ in our tests, though most such metals had no gap in HSE06 either."], "caution": "Some of these results are doubtful; see the notes after them.", "structure": {"cell": {"a": 4.624, "b": 3.323, "c": 5.554, "beta": 91.87}, "sites": [["Fe", "1a", 0, 0, 0], ["Fe", "1b", 0.4836, 0.5, 0.5127], ["As", "1a", 0.7996, 0, 0.3737], ["S", "1a", 0.1857, 0, 0.637], ["S", "1b", 0.2902, 0.5, 0.1315], ["S", "1b", 0.6986, 0.5, 0.8805]], "relaxed_in": "r²SCAN", "starting_structure": "a calculated one from the Materials Project"}, "values": {"magnetic_order": "antiferromagnetic", "kind_of_order_is_decided_in_this_method": true, "net_moment_μB_per_formula_unit": 0.0, "site_moments_μB": {"Fe2": [1.0, -1.0], "S1": [0.03, -0.03]}, "list_of_orders": [{"order": "the ground state's order (spins opposed in none of the Fe2–Fe2 pairs at 3.32 Å, none at 4.62 Å and all at 5.55 Å)", "energy_meV_per_magnetic_atom": -7.5}, {"order": "parallel spins", "energy_meV_per_magnetic_atom": 0}, {"order": "spins opposed in none of the Fe2–Fe2 pairs at 3.32 Å, all at 4.62 Å and none at 5.55 Å", "energy_meV_per_magnetic_atom": 0.8}, {"order": "spins opposed in none of the Fe2–Fe2 pairs at 3.32 Å, all at 4.62 Å and all at 5.55 Å", "energy_meV_per_magnetic_atom": 2.1}, {"order": "spins opposed in all of the Fe2–Fe2 pairs at 3.32 Å, none at 4.62 Å and all at 5.55 Å", "energy_meV_per_magnetic_atom": 69}]}, "ground_state": {"method": "r²SCAN", "program": "dft", "energy_above_hull_meV_per_atom": 45}, "notes_on_the_results": {"notes": ["By their coarse meshes of k-points, the list's energies can be several meV off.", "Spins are parallel out to 4.62 Å, and opposed in all of the Fe2–Fe2 pairs at 5.55 Å and in none at 5.69 Å. The spins form alternating (001) layers, 5.6 Å apart.", "This is the lowest state found from 18 collinear starts. The list's distances and energies, per magnetic atom, are from rougher runs with fewer k-points, on the structure relaxed from parallel spins. With the full k-points, and relaxed only where that promised a gain, this state lies 6.2 meV per magnetic atom below parallel spins. Relaxing this order promised next to no gain, so its structure is the one to which the parallel start relaxed. The list leaves out further states, from +44 up. The atoms that count as magnetic here are half of the Fe."]}}